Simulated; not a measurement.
{"formula": "FeP4", "space_group": "C2/c", "property": "electric field gradients and quadrupole couplings", "method": {"name": "r²SCAN", "program": "dft", "known_error": "In our tests on 74 crystals, 83 quadrupole couplings of various elements lay typically 10% from the measured ones, and within 25% four times in five, though small ones can be far off."}, "notes": ["The gradients are for atoms at rest. Vzz is the tensor's principal value of largest size. A site's number counts its element's sites in the structure's order.", "The remaining notes are on the crystal's structure and ground state.", "The gap in r²SCAN is typically 20 to 30% too narrow, by our tests."], "values": {"sites": {"Fe1": {"Vzz_1e21_V_per_m2": -3.93, "asymmetry": 0.38, "Vzz_axis": "towards a neighbouring P"}, "Fe2": {"Vzz_1e21_V_per_m2": -2.83, "asymmetry": 0.47, "Vzz_axis": "at 76° to its shortest bond (to P)"}, "P1": {"Vzz_1e21_V_per_m2": -8.94, "asymmetry": 0.59}, "P2": {"Vzz_1e21_V_per_m2": -6.4, "asymmetry": 0.32}, "P3": {"Vzz_1e21_V_per_m2": -6.4, "asymmetry": 0.28}, "P4": {"Vzz_1e21_V_per_m2": -8.82, "asymmetry": 0.59}}}, "structure": {"cell": {"a": 5.044, "b": 10.38, "c": 11.067, "beta": 91.23}, "sites": [["Fe", "4c", 0.25, 0.25, 0], ["Fe", "4e", 0, 0.576, 0.25], ["P", "8f", 0.0395, 0.407, 0.5498], ["P", "8f", 0.0605, 0.1032, 0.5241], ["P", "8f", 0.2009, 0.0721, 0.7161], ["P", "8f", 0.201, 0.2326, 0.2075]], "relaxed_in": "r²SCAN", "starting_structure": "a measured one from the Crystallography Open Database"}, "ground_state": {"method": "r²SCAN", "program": "dft", "energy_above_hull_meV_per_atom": 0, "magnetic_order": "none"}, "notes_on_the_results": {"notes": ["By Löwdin's projections, Fe1's d orbitals hold 7.11 electrons, and dxy + dx²−y² − (dxz + dyz)/2 − dz² is −0.06, with z along the axis of Vzz; Fe2's d orbitals hold 7.13 electrons, and dxy + dx²−y² − (dxz + dyz)/2 − dz² is −0.05, with z along the axis of Vzz. These counts move charge from anions to cations, so they compare only between sites with like neighbours, and to about 0.03 electron. A positive imbalance makes Vzz more positive, but uneven p orbitals, which aren't counted, often outweigh it."]}, "run_times": {"this_property": ["r²SCAN single point with electric field gradients (20 atoms, 128 k-points): 8 s on 16 vCPUs (AMD EPYC).", "r²SCAN single point (20 atoms, 128 k-points): 12 s on 16 vCPUs (AMD EPYC).", "Together these used 5.3 vCPU-minutes."]}}